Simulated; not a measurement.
{"formula": "La2AgMnSe5", "space_group": "Cmcm", "property": "electric field gradients and quadrupole couplings", "method": {"name": "r²SCAN", "program": "dft", "known_error": "In our tests on 74 crystals, none a known magnet or with a U, 83 quadrupole couplings lay typically 10% from the measured ones, but small ones can be far off, and in four salts with nearly degenerate d orbitals Fe's Mössbauer splittings were mostly 1.6 to 3 times too large."}, "notes": ["The gradients are for atoms at rest. Vzz is the tensor's principal value of largest size. A coupling is the size of eQVzz/h, for the isotope's tabulated quadrupole moment Q (Stone, IAEA, INDC(NDS)-0833, 2021). A site's number counts its element's sites in the structure's order.", "The gradients are those of the magnetic state, whose order, uneven filling of the orbitals or slight distortion can give a site a gradient or an asymmetry that the structure's symmetry forbids. Where it makes a site's atoms differ, the largest is given. An NQR line leaves out the hyperfine field of that order, which would split it.", "The remaining notes are on the crystal's structure and ground state.", "Without a U, r²SCAN can turn an insulating sulfide or selenide with moments into a metal, as r²SCAN did GaV₄S₈ in our tests, though most such metals had no gap in HSE06 either.", "r²SCAN can give a metal moments that are too large, or that the real one lacks, and can choose the wrong order."], "caution": "Some of these results are doubtful; see the notes after them.", "structure": {"cell": {"a": 4.192, "b": 18.726, "c": 11.147}, "sites": [["Ag", "4c", 0, 0.0023, 0.25], ["La", "8f", 0, 0.3772, 0.0303], ["Mn", "4c", 0, 0.7173, 0.25], ["Se", "4a", 0, 0, 0], ["Se", "4c", 0, 0.5843, 0.25], ["Se", "4c", 0, 0.8591, 0.25], ["Se", "8f", 0, 0.2164, 0.0982]], "relaxed_in": "r²SCAN", "starting_structure": "a calculated one from the Alexandria database"}, "values": {"sites": {"Ag": {"Vzz_1e21_V_per_m2": 4.37, "asymmetry": 0.09}, "La": {"Vzz_1e21_V_per_m2": 4.61, "asymmetry": 0.67, "isotope": "139La", "quadrupole_coupling_size_MHz": 23.0, "highest_NQR_line_MHz": 4.69}, "Mn": {"Vzz_1e21_V_per_m2": 1.98, "asymmetry": 0.87, "Vzz_axis": "along c", "isotope": "55Mn", "quadrupole_coupling_size_MHz": 15.8, "highest_NQR_line_MHz": 4.27}, "Se1": {"Vzz_1e21_V_per_m2": 11.6, "asymmetry": 0.31}, "Se2": {"Vzz_1e21_V_per_m2": 11.8, "asymmetry": 0.31}, "Se3": {"Vzz_1e21_V_per_m2": 9.69, "asymmetry": 0.46}, "Se4": {"Vzz_1e21_V_per_m2": -8.73, "asymmetry": 0.25}}}, "ground_state": {"method": "r²SCAN", "program": "dft", "energy_above_hull_meV_per_atom": 75, "magnetic_order": "ferromagnetic"}, "notes_on_the_results": {"notes": ["By Löwdin's projections, Mn's d orbitals hold 5.37 electrons, and dxy + dx²−y² − (dxz + dyz)/2 − dz² is +0.03, with z along the axis of Vzz. These counts move charge from anions to cations, so they compare only between sites with like neighbours, and to about 0.03 electron. A positive imbalance makes Vzz more positive, but uneven p orbitals, which aren't counted, often outweigh it.", "At Ag, La, Se1, Se2, Se3 and Se4, a coarser mesh of k-points may change the gradient by up to a quarter, or by 0.04 × 10²¹ V/m² where it is small.", "Where the asymmetry is near 1, Vzz's sign and axis say little."]}, "run_times": {"this_property": ["r²SCAN single point with electric field gradients, 2 runs (18 atoms, spin-polarised): 1.8 min (240 k-points) and 2.6 min (450 k-points) on 16 vCPUs (AMD EPYC).", "r²SCAN single point (18 atoms, 240 k-points, spin-polarised): 2.4 min on 16 vCPUs (AMD EPYC).", "Together these used 1.8 vCPU-hours."]}}